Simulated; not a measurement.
{"formula": "CaH4As2O8", "space_group": "P-1", "property": "relaxed structure and formation energy", "method": {"name": "r²SCAN", "program": "dft", "known_error": "On oxides and halides in our tests, it missed measured formation enthalpies by 0.07 eV per atom and volumes by 1% on average. Its competing phases and elements may have used any of our builds. Put on one zero, their energies agreed within 0.13 meV per atom in nine of ten, but about one magnetic run in fifty ended in another state."}, "notes": ["A learned potential took the relaxation's first steps, and DFT finished it. No distortion of lower symmetry was looked for, except any that an order of spins or orbitals brings, so the crystal may be unstable against one.", "The hull is built from a list of measured and predicted phases of these elements, in the same method. Most of those were relaxed by a learned potential and then loosely by DFT, which in a few left the potential's cell as it was.", "The formation energy leaves out zero-point energy, which matters with so much hydrogen.", "A label such as H1 counts that element's sites, in the structure's order.", "Our list of phases has no other structure of this formula, so none was compared.", "The gap in r²SCAN is typically 20 to 30% too narrow, by our tests."], "structure": {"cell": {"a": 5.724, "b": 7.681, "c": 8.545, "alpha": 110.28, "beta": 109.77, "gamma": 92.68}, "sites": [["Ca", "2i", 0.1866, 0.8116, 0.4163], ["H", "1a", 0, 0, 0], ["H", "1h", 0.5, 0.5, 0.5], ["H", "2i", 0.1401, 0.6056, 0.7614], ["H", "2i", 0.2243, 0.4841, 0.0085], ["H", "2i", 0.4227, 0.1766, 0.0691], ["As", "2i", 0.1704, 0.2326, 0.3135], ["As", "2i", 0.4851, 0.239, 0.8427], ["O", "2i", 0.0251, 0.0924, 0.3759], ["O", "2i", 0.0327, 0.4331, 0.3284], ["O", "2i", 0.1607, 0.1361, 0.1012], ["O", "2i", 0.2201, 0.3248, 0.8131], ["O", "2i", 0.2616, 0.5987, 0.1206], ["O", "2i", 0.4237, 0.7908, 0.9539], ["O", "2i", 0.4714, 0.3325, 0.4564], ["O", "2i", 0.497, 0.9405, 0.3267]], "relaxed_in": "r²SCAN", "before_relaxation": {"source": "a measured one from the Crystallography Open Database", "space_group": "P-1", "cell": {"a": 5.721, "b": 7.697, "c": 8.558, "alpha": 109.59, "beta": 109.52, "gamma": 92.35}, "sites": [["Ca", "2i", 0.1875, 0.8134, 0.4185], ["H", "1a", 0, 0, 0], ["H", "1h", 0.5, 0.5, 0.5], ["H", "2i", 0.1362, 0.5993, 0.7593], ["H", "2i", 0.2237, 0.4849, 0.0105], ["H", "2i", 0.4225, 0.176, 0.0672], ["As", "2i", 0.1692, 0.2335, 0.3129], ["As", "2i", 0.4852, 0.2399, 0.8416], ["O", "2i", 0.0241, 0.0935, 0.3745], ["O", "2i", 0.0335, 0.4328, 0.3299], ["O", "2i", 0.1595, 0.1405, 0.1029], ["O", "2i", 0.2207, 0.3252, 0.8109], ["O", "2i", 0.2632, 0.5986, 0.1215], ["O", "2i", 0.4266, 0.7918, 0.9583], ["O", "2i", 0.4694, 0.3299, 0.4546], ["O", "2i", 0.4968, 0.9383, 0.3259]]}}, "values": {"formation_energy_eV_per_atom": -1.556, "energy_above_hull_meV_per_atom": 23, "cohesive_energy_eV_per_atom": 4.22, "band_gap_eV": 4.84, "gap_is_direct": false, "least_direct_gap_eV": 4.9, "density_g_per_cm3": 3.28, "volume_Å3_per_atom": 10.86, "magnetic_order": "none", "dimensions_of_bonding": 3, "is_polar": false, "nearest_neighbours_Å": {"H–O": 0.98, "As–O": 1.65, "Ca–O": 2.37}, "neighbours": {"Ca": "8 O at 2.37 to 2.76 Å", "H1 and H2": "2 O at 1.20 Å (180° apart)", "H3": "1 O at 0.98 Å, facing 1 O at 1.93 Å (O–H···O 153°)", "H4 and H5": "1 O at 1.00 Å, facing 1 O at 1.65 to 1.69 Å (O–H···O 165 to 175°)", "As1 and As2": "4 O at 1.65 to 1.75 Å [AsO₄ tetrahedron, angles 99 to 119°]", "O1 and O8": "1 As at 1.65 to 1.66 Å and 2 Ca at 2.41 to 2.47 Å", "O2 and O5": "1 H at 0.98 to 1.00 Å, 1 As at 1.73 to 1.75 Å and 1 Ca at 2.68 to 2.76 Å", "O3": "1 H at 1.20 Å and 1 As at 1.69 Å", "O4": "1 As at 1.66 Å and 1 Ca at 2.37 Å", "O6": "1 H at 1.00 Å and 1 As at 1.74 Å", "O7": "1 H at 1.20 Å, 1 As at 1.69 Å and 1 Ca at 2.42 Å"}, "shortest_distances_of_other_pairs_Å": {"Ca–Ca": 3.84}, "lowest_mixture_of_other_formulas": [{"formula": "CaAs2O6", "space_group": "P-31m", "share_of_atoms": 0.6, "formation_energy_eV_per_atom": -1.935, "structure_is_from": "the Materials Project"}, {"formula": "H2O", "space_group": "Cmc2_1", "share_of_atoms": 0.4, "formation_energy_eV_per_atom": -1.045, "structure_is_from": "the Materials Project"}], "energy_above_that_mixture_meV_per_atom": 23}, "measured": ["Measured at an unlisted temperature: a = 5.721 Å, b = 7.697 Å, c = 8.558 Å, α = 109.59°, β = 109.52° and γ = 92.35° (Ferraris et al., Acta Crystallographica B, 1972; COD 9015312). The relaxed volume is 1.1% smaller. In the measured cell, the relaxed fractional coordinates put every atom within 0.05 Å of its measured place.", "Measured: volume 10.99 Å³/atom (diffraction)."], "notes_on_the_results": {"notes": ["Through its 8 O, Ca shares edges with 2 Ca and 1 As, and corners with 6 As. Through its 4 O, As1 shares corners with 4 Ca. Through its 4 O, As2 shares an edge with 1 Ca, and corners with 2 Ca.", "The formation energy is relative to fcc Ca, H₂ molecules, black As (not its usual form) and O₂ molecules.", "No moments survive from a start with parallel spins.", "The band gap is indirect, from the zone-boundary point k = (0, 0.5, −0.5) to Γ. The least direct gap lies at Γ. Here k is in the reciprocal axes of the conventional cell."]}, "run_times": {"relaxation_and_ground_state": ["The learned potential PET-MAD, first guess at the structure, which DFT may not use (30 atoms): 14 s on 4 vCPUs (Intel Xeon).", "r²SCAN single point, 2 runs (30 atoms): 10 s (36 k-points, spin-polarised) and 14 s (140 k-points) on 16 vCPUs (AMD EPYC).", "r²SCAN relaxation (30 atoms, 36 k-points, 7 steps): 22 s on 16 vCPUs (AMD EPYC).", "r²SCAN single point with band energies, 2 runs (30 atoms, 36 k-points): 8 s (bands at 29 k-points) and 26 s (bands at 145 k-points) on 16 vCPUs (AMD EPYC).", "Together these used 22 vCPU-minutes."]}}